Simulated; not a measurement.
{"material": "amorphous Ge₀.₉Si₀.₁O₁.₇₁N₀.₁₉ on GaN", "family": "amorphous insulators on GaN and silicon carbide", "design": {"channel": "GaN", "host": "Ge", "guest": "Si", "share": 0.1, "nitrogen": 0.1}, "what": "one cell of amorphous Ge₀.₉Si₀.₁O₁.₇₁N₀.₁₉", "formula": "Ge36N8O68Si4", "method": "Quenched from the melt with the learned potential PET-MAD, which also gave the vibrations, and relaxed with its cell in r²SCAN (our DFT code). The gap with vibrations is from one snapshot, so its difference from the gap at rest is noisy. A gap is at Γ. It passes over one filled level for every 20 anions, and up to as many empty ones that are spread over fewer than ten atoms. The optical permittivity is from r²SCAN in VASP.", "check_against_measurements": {"summary": "Barriers for holes were compared with 18 photoemission values from three groups, mostly of simple oxides on GaN. A change of insulator within one group's values was 0.63 eV off, against 1.03 eV for predicting no change, but among the metal oxides alone it was hardly better than predicting no change. Barriers for electrons failed the same check (1.6 eV off, no better than no change), and oxynitrides, the interface's own dipole and the other properties are unchecked.", "properties": {"barrier for holes": {"bar": "missed, with an error in a change of 0.63 eV, where 0.5 was allowed and predicting no change gives 1.03", "least_change_taken_as_resolved": "0.65 eV"}}, "failed": {"barrier for electrons": "an error in a change of 1.63 eV, against a bar of 0.50 and 1.60 for predicting no change"}}, "known_limit": "Against 12 measured cases on GaN and SiC, ten of this method's conduction edges were within about 0.8 eV, as often high as low. MgO's was about 3 eV too low, and that of an oxide of Al and Ti 1.5 eV too high. So a change in the barrier for electrons between insulators was no better than predicting none.", "caveats": ["By our own rule, a cell is partly crystallised if its cations' strongest Bragg peak is over half a perfect crystal's. Glassy ones have 0.15 to 0.4 of it, and some lie between.", "The hybrid's gaps of these glasses can miss those of real films by about 2 eV either way. Silica's is 9.9 eV against a measured 8.9 (Afanas'ev and Stesmans, 2000), and MgO's barriers on GaN are 2.3 eV for holes and 0.1 for electrons, against a measured 1.2 and 2.8 (Supardan and colleagues, 2019)."], "quench_ps": 14.7, "partly_crystallised": false, "density_g_cm3": 3.531, "optical_permittivity_zz": 2.697, "gap_ev": {"r2scan": 3.273, "hse06": 4.381, "dielectric_dependent_pbe0": 6.341, "dielectric_dependent_pbe0_with_vibrations": 5.968}, "cations": {"Ge": {"anions_around": 4.0, "median_bond_angstrom": 1.754}, "Si": {"anions_around": 4.0, "median_bond_angstrom": 1.625}}, "largest_force_left_ev_angstrom": 0.045, "structure_from_learned_potential": {"lattice_angstrom": [[12.218, 0.0, 0.0], [0.0, 12.218, 0.0], [0.0, 0.0, 12.218]], "sites_fractional": [["N", 0.5096, 0.0556, 0.7294], ["O", 0.1382, 0.88, 0.8572], ["O", 0.9963, 0.6097, 0.5171], ["O", 0.3231, 0.3287, 0.6849], ["Ge", 0.1189, 0.8308, 0.7251], ["Ge", 0.1115, 0.7331, 0.1883], ["Ge", 0.7426, 0.2305, 0.1581], ["Ge", 0.5551, 0.4105, 0.4593], ["O", 0.768, 0.5747, 0.5663], ["O", 0.1049, 0.5437, 0.7238], ["O", 0.5808, 0.9338, 0.2453], ["Ge", 0.695, 0.0592, 0.9701], ["O", 0.6489, 0.7493, 0.9752], ["O", 0.2109, 0.6507, 0.8876], ["Ge", 0.2297, 0.6146, 0.749], ["Ge", 0.6763, 0.1955, 0.5046], ["Ge", 0.3853, 0.4182, 0.7787], ["O", 0.7462, 0.9298, 0.3814], ["O", 0.2229, 0.7423, 0.6802], ["Ge", 0.4166, 0.0703, 0.616], ["O", 0.097, 0.8549, 0.2625], ["Ge", 0.6482, 0.9929, 0.7323], ["O", 0.3615, 0.9551, 0.8813], ["Ge", 0.6348, 0.3532, 0.6961], ["O", 0.2205, 0.2756, 0.4769], ["O", 0.585, 0.4462, 0.5935], ["Ge", 0.2323, 0.4305, 0.0179], ["O", 0.0126, 0.259, 0.3836], ["O", 0.2789, 0.0681, 0.6628], ["O", 0.5999, 0.8011, 0.5383], ["O", 0.9642, 0.6255, 0.8979], ["O", 0.7258, 0.9742, 0.6135], ["O", 0.0748, 0.7398, 0.0509], ["Ge", 0.3271, 0.5333, 0.4574], ["O", 0.8409, 0.7882, 0.5254], ["O", 0.1084, 0.5004, 0.0225], ["N", 0.3542, 0.969, 0.2607], ["O", 0.5512, 0.0531, 0.9697], ["O", 0.3374, 0.125, 0.0934], ["Ge", 0.9063, 0.1723, 0.3447], ["Ge", 0.8794, 0.6438, 0.2198], ["Ge", 0.3357, 0.9499, 0.4061], ["O", 0.696, 0.3668, 0.1543], ["Si", 0.5627, 0.5921, 0.2767], ["N", 0.4051, 0.407, 0.4597], ["O", 0.8239, 0.6302, 0.3515], ["O", 0.2081, 0.9988, 0.4447], ["N", 0.6246, 0.5873, 0.1544], ["Ge", 0.8608, 0.6507, 0.4891], ["O", 0.4661, 0.774, 0.1227], ["Ge", 0.5798, 0.5136, 0.8812], ["Ge", 0.2624, 0.0243, 0.1601], ["Si", 0.7147, 0.4892, 0.1031], ["O", 0.9658, 0.9586, 0.1003], ["O", 0.4313, 0.5905, 0.2582], ["O", 0.6703, 0.1324, 0.234], ["O", 0.8366, 0.5343, 0.1373], ["O", 0.3562, 0.5525, 0.7301], ["Ge", 0.2275, 0.959, 0.9302], ["Ge", 0.7269, 0.8732, 0.5115], ["O", 0.7394, 0.1854, 0.022], ["Ge", 0.0804, 0.5162, 0.5851], ["O", 0.6083, 0.863, 0.7823], ["Ge", 0.4602, 0.8649, 0.2315], ["O", 0.7468, 0.4356, 0.7457], ["O", 0.0936, 0.9285, 0.6267], ["O", 0.2487, 0.5376, 0.3376], ["O", 0.8726, 0.2291, 0.2172], ["Ge", 0.5552, 0.6774, 0.0563], ["O", 0.305, 0.4177, 0.8973], ["N", 0.5293, 0.3898, 0.8103], ["O", 0.247, 0.6868, 0.1885], ["Ge", 0.0904, 0.628, 0.9615], ["Ge", 0.7344, 0.5747, 0.7068], ["O", 0.9507, 0.0356, 0.3271], ["O", 0.1984, 0.2938, 0.0377], ["Ge", 0.0321, 0.9796, 0.2247], ["O", 0.1761, 0.0937, 0.9298], ["N", 0.7939, 0.696, 0.7763], ["O", 0.8858, 0.829, 0.9234], ["O", 0.6925, 0.4882, 0.9717], ["Ge", 0.0817, 0.2673, 0.5066], ["Ge", 0.1655, 0.0395, 0.579], ["Si", 0.3053, 0.5722, 0.2228], ["Ge", 0.5074, 0.7378, 0.4523], ["Ge", 0.6606, 0.7406, 0.8303], ["Ge", 0.8604, 0.8704, 0.0577], ["O", 0.485, 0.5861, 0.9687], ["O", 0.2199, 0.5303, 0.5506], ["O", 0.4262, 0.1885, 0.5353], ["O", 0.3072, 0.4805, 0.1283], ["Ge", 0.2724, 0.1878, 0.9805], ["O", 0.2335, 0.9167, 0.0679], ["O", 0.9938, 0.767, 0.7382], ["Ge", 0.3422, 0.3036, 0.5451], ["O", 0.5996, 0.0813, 0.4491], ["N", 0.6657, 0.2191, 0.648], ["O", 0.4209, 0.6369, 0.5018], ["O", 0.6256, 0.2971, 0.4147], ["O", 0.1391, 0.0747, 0.2099], ["Ge", 0.4521, 0.066, 0.8674], ["O", 0.0326, 0.3821, 0.5759], ["O", 0.4215, 0.9618, 0.5195], ["O", 0.5852, 0.7107, 0.3345], ["O", 0.0685, 0.1437, 0.5789], ["Si", 0.9125, 0.7315, 0.8364], ["O", 0.3799, 0.1913, 0.8841], ["O", 0.8075, 0.1648, 0.4463], ["Ge", 0.6527, 0.0266, 0.328], ["O", 0.8426, 0.7693, 0.1585], ["O", 0.7342, 0.0501, 0.8322], ["O", 0.4083, 0.8156, 0.3718], ["O", 0.6013, 0.5025, 0.3621], ["O", 0.0211, 0.6365, 0.2439], ["O", 0.7442, 0.9539, 0.054], ["N", 0.6009, 0.6149, 0.7722]]}, "structure_after_r2scan": {"lattice_angstrom": [[12.314, 0.289, -0.076], [0.289, 12.312, -0.267], [-0.076, -0.267, 12.192]], "sites_fractional": [["N", 0.5092, 0.0539, 0.7336], ["O", 0.1355, 0.8784, 0.8632], ["O", 0.9997, 0.6137, 0.5112], ["O", 0.3235, 0.3379, 0.6806], ["Ge", 0.1109, 0.8391, 0.7268], ["Ge", 0.1073, 0.7272, 0.189], ["Ge", 0.7393, 0.2253, 0.165], ["Ge", 0.5583, 0.4105, 0.4567], ["O", 0.7782, 0.5669, 0.5623], ["O", 0.1102, 0.5518, 0.719], ["O", 0.5748, 0.9349, 0.2458], ["Ge", 0.6879, 0.05, 0.9774], ["O", 0.6539, 0.7443, 0.9798], ["O", 0.215, 0.6596, 0.8849], ["Ge", 0.2308, 0.6232, 0.7443], ["Ge", 0.6787, 0.1961, 0.5057], ["Ge", 0.3882, 0.4259, 0.775], ["O", 0.7426, 0.9207, 0.3809], ["O", 0.2146, 0.7478, 0.6771], ["Ge", 0.4197, 0.077, 0.6182], ["O", 0.0941, 0.8486, 0.2684], ["Ge", 0.6455, 0.9842, 0.7375], ["O", 0.3594, 0.9507, 0.8759], ["Ge", 0.6377, 0.3573, 0.6924], ["O", 0.2252, 0.2818, 0.4688], ["O", 0.5948, 0.4525, 0.5892], ["Ge", 0.2355, 0.4342, 0.0106], ["O", 0.016, 0.2497, 0.3836], ["O", 0.2847, 0.0759, 0.6676], ["O", 0.5965, 0.8026, 0.5376], ["O", 0.9737, 0.6343, 0.8848], ["O", 0.7223, 0.9661, 0.6188], ["O", 0.071, 0.7451, 0.0523], ["Ge", 0.3309, 0.5372, 0.457], ["O", 0.8352, 0.7816, 0.5247], ["O", 0.1154, 0.5134, 0.0148], ["N", 0.3489, 0.9727, 0.2641], ["O", 0.5453, 0.0441, 0.975], ["O", 0.3188, 0.1342, 0.1075], ["Ge", 0.9059, 0.1693, 0.3524], ["Ge", 0.8796, 0.6357, 0.2146], ["Ge", 0.3344, 0.9535, 0.4087], ["O", 0.6978, 0.3641, 0.1549], ["Si", 0.5629, 0.5875, 0.2741], ["N", 0.4093, 0.4091, 0.4616], ["O", 0.8259, 0.624, 0.3462], ["O", 0.2058, 0.9943, 0.4545], ["N", 0.6274, 0.584, 0.1539], ["Ge", 0.861, 0.6451, 0.4853], ["O", 0.4662, 0.7737, 0.1234], ["Ge", 0.5839, 0.5156, 0.8782], ["Ge", 0.2547, 0.0275, 0.1645], ["Si", 0.7167, 0.4815, 0.1011], ["O", 0.9568, 0.9495, 0.1076], ["O", 0.4329, 0.5905, 0.2516], ["O", 0.6726, 0.1267, 0.2377], ["O", 0.8383, 0.5239, 0.133], ["O", 0.3587, 0.5592, 0.7285], ["Ge", 0.2286, 0.9568, 0.9305], ["Ge", 0.7213, 0.8687, 0.51], ["O", 0.7309, 0.176, 0.029], ["Ge", 0.0859, 0.5223, 0.5794], ["O", 0.6067, 0.8607, 0.7906], ["Ge", 0.4569, 0.8682, 0.232], ["O", 0.7519, 0.4339, 0.7402], ["O", 0.0931, 0.947, 0.642], ["O", 0.2555, 0.5413, 0.3354], ["O", 0.8675, 0.2241, 0.2264], ["Ge", 0.5607, 0.6776, 0.0577], ["O", 0.3143, 0.4252, 0.8952], ["N", 0.5321, 0.396, 0.8033], ["O", 0.2434, 0.6808, 0.1843], ["Ge", 0.096, 0.6383, 0.9548], ["Ge", 0.7384, 0.571, 0.7018], ["O", 0.9455, 0.0303, 0.3336], ["O", 0.1914, 0.3034, 0.0203], ["Ge", 0.0273, 0.9717, 0.2302], ["O", 0.1737, 0.0915, 0.932], ["N", 0.7948, 0.6938, 0.7722], ["O", 0.8776, 0.8306, 0.9227], ["O", 0.6931, 0.4787, 0.9696], ["Ge", 0.0895, 0.2707, 0.5032], ["Ge", 0.1691, 0.0456, 0.5893], ["Si", 0.3082, 0.5698, 0.2197], ["Ge", 0.5052, 0.7381, 0.451], ["Ge", 0.6634, 0.738, 0.8338], ["Ge", 0.8553, 0.8627, 0.0614], ["O", 0.4892, 0.5919, 0.9657], ["O", 0.2233, 0.5391, 0.5477], ["O", 0.4272, 0.1892, 0.5358], ["O", 0.3097, 0.4729, 0.1271], ["Ge", 0.2651, 0.1859, 0.9843], ["O", 0.2408, 0.9186, 0.0674], ["O", 0.9854, 0.7828, 0.7338], ["Ge", 0.3454, 0.3085, 0.5404], ["O", 0.6063, 0.0819, 0.4513], ["N", 0.6586, 0.2208, 0.6473], ["O", 0.4204, 0.642, 0.4988], ["O", 0.6272, 0.2927, 0.4113], ["O", 0.1271, 0.0671, 0.2147], ["Ge", 0.4481, 0.0586, 0.87], ["O", 0.0389, 0.3916, 0.5671], ["O", 0.4257, 0.9687, 0.5176], ["O", 0.5845, 0.7049, 0.3359], ["O", 0.0798, 0.1585, 0.5851], ["Si", 0.9112, 0.737, 0.829], ["O", 0.3755, 0.1848, 0.8943], ["O", 0.8143, 0.1692, 0.4586], ["Ge", 0.6526, 0.0228, 0.3273], ["O", 0.8395, 0.7592, 0.154], ["O", 0.729, 0.0415, 0.84], ["O", 0.4082, 0.8189, 0.3704], ["O", 0.5984, 0.497, 0.3579], ["O", 0.0212, 0.6308, 0.2366], ["O", 0.7372, 0.9477, 0.0625], ["N", 0.6074, 0.6138, 0.7732]]}, "run_times": ["r²SCAN and HSE06 on the channel's crystal in our DFT code (4 atoms): 11 s on 16 vCPUs (Intel Xeon).", "melt, quench and vibrations of the glass with PET-MAD, 6 runs (116 atoms): 1,090 to 1,237 s each on 4 vCPUs (Intel Xeon).", "r²SCAN relaxation of the glass in our DFT code, 5 runs (116 atoms): 150 to 1,879 s each on 16 vCPUs (AMD EPYC, Intel Xeon).", "levels of the glass in our DFT code, once with HSE06 and twice with dielectric-dependent PBE0, 5 runs (116 atoms): 372 to 1,579 s each on 16 vCPUs (AMD EPYC, Intel Xeon).", "r²SCAN relaxation of the glass in our DFT code, with no result: 392 s on 16 vCPUs (AMD EPYC).", "melt and quench of the insulator on the channel with PET-MAD, 10 runs (296 atoms): 644 to 1,488 s each on 16 vCPUs (AMD EPYC, Intel Xeon).", "r²SCAN relaxation of the stack in our DFT code, 10 runs (386 atoms): 300 to 1,223 s each on 16 vCPUs (AMD EPYC)."]}